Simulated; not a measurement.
{"material": "amorphous SiO₂/largely crystalline HfO₂ with an oxide layer of 50% Ac and 50% Tl, at 3.6×10¹⁴ cations/cm²", "family": "thinner and thicker dipole layers between amorphous silica and largely crystalline hafnia", "design": {"dopant": "Ac", "codopant": "Tl", "share": 50, "cations": 4}, "added_cations_1e14_per_cm2": {"Ac": 1.81, "Tl": 1.81}, "method": "Learned potentials made this structure. NEP89 quenched the two films, and PET-MAD relaxed them, and then, with every mass set to 25 u, melted the middle of the stack at 5000 K, held it at 3200 K for 4.5 ps, cooled it to 1400 K in 9 ps and then to 100 K, and relaxed it. r²SCAN at 500 eV (PAW, Γ point, dipole correction) then relaxed it for up to 12 steps, towards 0.12 eV/Å. Atoms tagged 0 stayed where the potentials put them, and those tagged 2 moved as one body. The undoped stacks' and crystalline oxides' values were calculated beforehand in the DFT code, with the same PAW files. A threshold shift is the vacuum step of a blank, which is the same stack with a layer of HfO₂, less this stack's. The blank's layer has as many cations as this one. What HSE06 adds to the blank is taken from a blank with eight. No cell was tested for whether bonds still join the silica to the hafnia.", "check_against_measurements": "At this dose the method failed its check. With La, Al and Y, mean shifts from the blank were 0.165 V off, where predicting no shift gives 0.166, though the three came out in the measured order. From the stack with no layer, which wasn't the check's zero, they were 0.05 V off. The measured values were interpolated or scaled from other doses, and the other elements and quantities are unchecked at this one. No measured shift was compared for Ac. No measured shift was compared for Tl.", "limits": "There is no silicon channel, gate metal or fixed charge, and the layer was put at the interface by hand. The potentials have no explicit long-range electrostatics. PET-MAD's energies favour large dipoles more than r²SCAN's do, so it probably exaggerates differences between layers. The slab's free faces can set its gap. The melt's height is fixed by an assumed volume for each oxide, which the added thickness mostly repeats.", "note": "This is one small glass. Its step scatters from glass to glass by 0.6 to 1.2 V, depending on the layer, so only the mean of many is a prediction. A state's shares are as the DFT code divides it among the atoms, and another division would give other shares.", "zero_of_the_shifts": "The blank only adds HfO₂ to HfO₂, which should shift nothing, yet its vacuum step lies 0.21 ± 0.05 V from that of the stack with no layer, for an unknown cause. So the zero of these shifts is unsure by about that much, and those from the blank were mostly more negative than the measured ones.", "threshold_shift_of_all_cells_V": {"mean": -0.551, "standard_error": 0.073, "cells": 127, "mean_from_the_stack_with_no_layer": -0.332}, "r2SCAN": {"vacuum_step_hafnia_less_silica_eV": -0.376, "slab_gap_eV": 3.754, "highest_filled_state_shares": {"O": 0.63, "Si": 0.0, "Hf": 0.04, "Tl": 0.31, "Ac": 0.02}, "lowest_empty_state_shares": {"O": 0.45, "Si": 0.01, "Hf": 0.16, "Tl": 0.35, "Ac": 0.02}, "threshold_shift_V": -0.288, "largest_force_left_eV_per_angstrom": 0.11, "dopants": {"Ac": {"effective_coordination_number": 5.59, "oxygen_bond_angstrom": 2.469, "share_of_its_oxygens_on_Si": 0.0, "share_of_its_oxygens_on_Hf": 1.0}, "Tl": {"effective_coordination_number": 2.72, "oxygen_bond_angstrom": 2.488, "share_of_its_oxygens_on_Si": 0.29, "share_of_its_oxygens_on_Hf": 0.86}}, "Si_O_Si_bridges": 47, "oxygens_on_one_Si": 2, "O_O_bonds": 0}, "structure_from_the_learned_potentials": {"cell_angstrom": [10.5, 10.5, 28.0], "elements": "O Si Si O Si Si O O O O O O O O Si Si O Si O O Si O Si O O O O O O O O O Si Si Si Si O Si O O O O O O O O O Si Si Si O O Si O Si Si Si O O Si O Si O O O O O O O O Si O O O O Hf O Hf Hf O O Hf O O Hf O O O O O O O O O Hf O O O O Hf Hf O Hf Hf Hf O O Hf O Hf O O Hf Hf Hf O Hf O Hf Hf O Hf O O O O O O O O O O O O Hf O O Hf O O Hf Hf O O O Tl O O O Ac Ac Tl", "tags": "00111101010010011110101010000111100000111001111110000100010111100000100121211221211121122222111212121221122221222221121211111112212111122221121211111111", "positions_angstrom": [[3.792, 8.636, 7.674], [7.759, 6.128, 5.941], [9.8, 1.169, 9.441], [5.669, 9.296, 12.296], [0.059, 8.704, 8.945], [2.124, 9.456, 11.017], [2.529, 9.743, 5.745], [4.243, 5.237, 9.898], [0.84, 8.974, 7.548], [9.624, 7.41, 8.912], [9.82, 1.981, 8.076], [0.315, 0.647, 6.056], [1.125, 8.517, 10.165], [5.934, 2.507, 5.65], [5.158, 8.145, 8.415], [5.989, 0.299, 11.742], [8.217, 3.521, 12.023], [3.18, 1.156, 9.083], [5.877, 2.701, 10.1], [5.305, 6.587, 8.033], [0.791, 1.367, 11.961], [7.894, 6.068, 7.552], [5.12, 5.338, 11.266], [7.062, 10.428, 5.605], [8.941, 5.119, 9.955], [6.581, 5.103, 5.493], [7.075, 1.338, 7.803], [5.059, 8.904, 5.367], [7.426, 7.683, 5.532], [5.054, 8.243, 10.007], [3.144, 8.568, 11.875], [4.721, 1.296, 11.986], [8.265, 5.046, 11.453], [0.003, 4.905, 6.08], [1.467, 10.311, 6.829], [2.9, 5.617, 5.874], [6.392, 8.9, 7.672], [5.436, 4.038, 5.958], [4.597, 3.969, 12.003], [4.771, 6.682, 12.104], [6.278, 0.187, 10.139], [0.161, 3.307, 5.926], [8.515, 2.015, 5.754], [6.713, 5.432, 11.127], [1.244, 10.299, 12.093], [0.593, 1.589, 10.348], [3.209, 2.451, 10.111], [8.424, 1.945, 11.89], [6.083, 1.417, 9.072], [7.073, 1.446, 6.184], [10.377, 5.223, 7.679], [4.625, 1.343, 8.382], [3.629, 8.592, 6.038], [8.965, 5.933, 12.618], [6.535, 8.962, 6.033], [9.963, 1.967, 6.456], [4.356, 5.309, 8.298], [8.514, 1.63, 10.3], [9.2, 5.596, 5.358], [4.526, 2.632, 11.07], [3.038, 10.375, 10.064], [4.681, 8.208, 11.575], [9.713, 10.062, 9.258], [1.372, 5.433, 5.406], [4.016, 4.548, 5.287], [2.956, 5.472, 7.499], [5.168, 4.098, 7.573], [2.117, 0.875, 7.903], [9.8, 1.489, 12.628], [3.246, 7.139, 5.466], [9.157, 5.873, 8.531], [7.257, 0.987, 12.515], [4.246, 7.378, 22.713], [0.802, 3.863, 19.11], [0.748, 10.192, 22.668], [6.193, 10.362, 18.482], [9.732, 3.575, 17.129], [0.748, 3.573, 21.178], [4.248, 8.824, 21.191], [8.005, 0.878, 18.207], [6.0, 4.988, 20.697], [2.454, 5.35, 18.496], [7.806, 6.334, 18.91], [6.406, 9.129, 16.944], [4.247, 3.572, 21.18], [1.85, 2.314, 12.659], [0.791, 4.585, 14.383], [6.0, 10.238, 20.707], [0.747, 4.938, 22.653], [7.745, 10.192, 22.668], [7.75, 4.939, 22.653], [2.498, 4.986, 20.697], [4.268, 3.822, 18.991], [0.086, 7.366, 14.86], [0.654, 7.598, 16.795], [7.745, 2.134, 22.709], [6.271, 6.506, 16.853], [7.745, 7.379, 22.712], [2.824, 1.468, 17.841], [5.996, 6.234, 22.283], [9.634, 5.529, 14.595], [4.245, 2.132, 22.711], [0.748, 8.826, 21.194], [4.204, 2.781, 17.119], [7.817, 7.648, 17.425], [2.498, 2.458, 20.896], [9.498, 7.711, 20.902], [7.747, 8.825, 21.192], [9.496, 10.238, 20.712], [6.008, 5.2, 18.552], [5.996, 7.711, 20.9], [2.497, 10.239, 20.709], [9.497, 6.233, 22.284], [9.496, 0.991, 22.292], [2.497, 6.234, 22.283], [8.079, 4.322, 14.883], [0.958, 2.558, 17.485], [0.747, 2.134, 22.708], [9.499, 10.124, 18.644], [5.997, 0.987, 22.29], [9.467, 8.899, 17.043], [2.31, 10.198, 18.558], [2.359, 6.5, 16.721], [0.609, 6.335, 18.505], [7.696, 3.826, 18.955], [2.406, 3.935, 17.016], [0.48, 0.933, 18.51], [9.496, 2.459, 20.898], [4.251, 10.19, 22.665], [5.849, 3.99, 16.903], [4.248, 4.938, 22.654], [7.754, 8.966, 19.107], [4.243, 6.378, 18.605], [0.731, 8.973, 19.124], [9.461, 5.035, 18.548], [9.498, 4.986, 20.696], [5.995, 2.459, 20.897], [7.746, 3.573, 21.179], [2.498, 7.712, 20.901], [0.95, 1.929, 15.579], [2.033, 3.07, 14.49], [2.497, 0.989, 22.291], [9.238, 6.228, 16.693], [0.747, 7.378, 22.712], [4.243, 9.421, 18.836], [5.848, 5.201, 14.661], [3.9, 2.863, 15.134], [5.552, 1.298, 17.293], [2.075, 9.138, 16.872], [4.255, 7.879, 16.708], [7.702, 2.561, 16.466], [9.564, 8.726, 13.117]]}, "structure_after_r2SCAN": {"cell_angstrom": [10.5, 10.5, 28.0], "elements": "O Si Si O Si Si O O O O O O O O Si Si O Si O O Si O Si O O O O O O O O O Si Si Si Si O Si O O O O O O O O O Si Si Si O O Si O Si Si Si O O Si O Si O O O O O O O O Si O O O O Hf O Hf Hf O O Hf O O Hf O O O O O O O O O Hf O O O O Hf Hf O Hf Hf Hf O O Hf O Hf O O Hf Hf Hf O Hf O Hf Hf O Hf O O O O O O O O O O O O Hf O O Hf O O Hf Hf O O O Tl O O O Ac Ac Tl", "tags": "00111101010010011110101010000111100000111001111110000100010111100000100121211221211121122222111212121221122221222221121211111112212111122221121211111111", "positions_angstrom": [[3.792, 8.636, 7.674], [7.759, 6.128, 5.941], [9.77, 1.147, 9.429], [5.628, 9.287, 12.291], [0.044, 8.709, 8.941], [2.108, 9.466, 11.028], [2.529, 9.743, 5.745], [4.166, 5.257, 9.884], [0.84, 8.974, 7.548], [9.624, 7.407, 8.899], [9.82, 1.981, 8.076], [0.315, 0.647, 6.056], [1.097, 8.547, 10.168], [5.934, 2.507, 5.65], [5.158, 8.145, 8.415], [5.948, 0.283, 11.726], [8.154, 3.495, 11.956], [3.178, 1.142, 9.084], [5.86, 2.683, 10.1], [5.305, 6.587, 8.033], [0.752, 1.363, 11.953], [7.894, 6.068, 7.552], [5.064, 5.329, 11.237], [7.062, 10.428, 5.605], [8.93, 5.117, 9.943], [6.581, 5.103, 5.493], [7.075, 1.338, 7.803], [5.059, 8.904, 5.367], [7.426, 7.683, 5.532], [5.041, 8.235, 10.001], [3.118, 8.535, 11.862], [4.682, 1.277, 11.968], [8.164, 5.02, 11.398], [0.003, 4.905, 6.08], [1.467, 10.311, 6.829], [2.9, 5.617, 5.874], [6.392, 8.9, 7.672], [5.436, 4.038, 5.958], [4.556, 3.959, 11.966], [4.776, 6.671, 12.105], [6.248, 0.161, 10.125], [0.161, 3.307, 5.926], [8.515, 2.015, 5.754], [6.636, 5.387, 10.971], [1.269, 10.318, 12.117], [0.565, 1.531, 10.33], [3.186, 2.442, 10.094], [8.38, 1.925, 11.85], [6.082, 1.408, 9.076], [7.073, 1.446, 6.184], [10.377, 5.223, 7.679], [4.625, 1.343, 8.382], [3.629, 8.592, 6.038], [8.74, 5.921, 12.604], [6.535, 8.962, 6.033], [9.963, 1.967, 6.456], [4.356, 5.309, 8.298], [8.467, 1.604, 10.26], [9.2, 5.596, 5.358], [4.497, 2.617, 11.058], [3.041, 10.354, 10.057], [4.658, 8.189, 11.563], [9.663, 10.049, 9.203], [1.372, 5.433, 5.406], [4.016, 4.548, 5.287], [2.956, 5.472, 7.499], [5.168, 4.098, 7.573], [2.117, 0.875, 7.903], [9.745, 1.455, 12.577], [3.246, 7.139, 5.466], [9.157, 5.873, 8.531], [7.215, 0.972, 12.486], [3.808, 7.066, 22.616], [0.398, 3.538, 19.002], [0.31, 9.88, 22.571], [5.75, 10.069, 18.399], [9.328, 3.299, 17.012], [0.31, 3.26, 21.081], [3.81, 8.512, 21.094], [7.553, 0.601, 18.144], [5.562, 4.675, 20.599], [2.032, 5.049, 18.412], [7.381, 6.045, 18.843], [5.978, 8.857, 16.856], [3.809, 3.26, 21.083], [1.747, 2.385, 12.625], [0.371, 4.41, 14.386], [5.561, 9.925, 20.609], [0.309, 4.626, 22.556], [7.307, 9.88, 22.57], [7.312, 4.627, 22.556], [2.06, 4.674, 20.6], [3.808, 3.533, 18.902], [-0.303, 7.187, 14.891], [0.241, 7.378, 16.877], [7.307, 1.822, 22.612], [5.838, 6.24, 16.804], [7.307, 7.067, 22.614], [2.4, 1.216, 17.792], [5.558, 5.922, 22.186], [9.234, 5.359, 14.594], [3.807, 1.82, 22.614], [0.31, 8.514, 21.096], [3.808, 2.498, 17.061], [7.381, 7.373, 17.361], [2.06, 2.146, 20.798], [9.06, 7.399, 20.804], [7.309, 8.513, 21.095], [9.058, 9.926, 20.614], [5.581, 4.936, 18.482], [5.558, 7.399, 20.803], [2.058, 9.926, 20.611], [9.058, 5.921, 22.186], [9.058, 0.679, 22.195], [2.059, 5.922, 22.186], [7.659, 4.141, 14.776], [0.537, 2.271, 17.359], [0.309, 1.822, 22.61], [9.038, 9.864, 18.559], [5.558, 0.675, 22.193], [8.998, 8.657, 16.956], [1.882, 9.937, 18.466], [1.897, 6.235, 16.694], [0.183, 6.029, 18.505], [7.287, 3.526, 18.862], [1.987, 3.661, 16.848], [0.035, 0.628, 18.336], [9.058, 2.147, 20.8], [3.813, 9.878, 22.568], [5.443, 3.72, 16.858], [3.81, 4.626, 22.556], [7.308, 8.672, 19.021], [3.811, 6.077, 18.522], [0.291, 8.658, 18.981], [9.032, 4.734, 18.465], [9.06, 4.674, 20.598], [5.557, 2.147, 20.8], [7.308, 3.261, 21.081], [2.06, 7.4, 20.804], [0.672, 1.675, 15.44], [1.733, 2.992, 14.548], [2.059, 0.677, 22.194], [8.844, 5.98, 16.668], [0.309, 7.066, 22.615], [3.808, 9.146, 18.732], [5.433, 4.937, 14.652], [3.626, 2.672, 15.066], [5.118, 1.012, 17.225], [1.673, 8.896, 16.782], [3.822, 7.611, 16.587], [7.276, 2.288, 16.389], [9.489, 8.592, 13.161]]}, "run_times": ["melt and quench of 2 cells with the learned potential PET-MAD, 64 runs (152 atoms): 2,760 to 8,044 s each on 4 vCPUs (AMD EPYC).", "r²SCAN relaxation, 127 runs (152 atoms): 263 to 1,882 s each on 16 vCPUs (AMD EPYC, Intel Xeon).", "HSE06 single point, 4 runs (152 atoms): 665 to 1,235 s each on 16 vCPUs (AMD EPYC, Intel Xeon)."]}